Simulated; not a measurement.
{"formula": "Co2NiPtAl4", "space_group": "R-3m", "property": "plasma frequency and Fermi velocity", "method": {"name": "r²SCAN", "program": "The DFT code and BoltzTraP2 26.3.1", "known_error": "In our tests on 28 metals, its plasma frequencies missed the measured ones by 13% in the median and were mostly too high, most of all in the magnets Fe and FeSn, at 1.7 and 2.6 times the measured."}, "notes": ["BoltzTraP2 interpolated the bands from 213 irreducible k-points. The sums over the Fermi surface are at 300 K, without spin–orbit coupling. The plasma frequency is Drude's, unscreened. All electrons are taken to have one mean free path λ, which isn't calculated. Correlations that make electrons heavier are left out.", "These are the figures of the magnetic order that is given, and can change much with that order.", "The remaining notes are on the crystal's structure and ground state.", "r²SCAN puts the magnetic metals Cr, Fe and Co too low in energy beside many of their compounds, so one that has been made can seem unstable, most of all where that element is among its competing phases.", "r²SCAN can give a metal moments that are too large, or that the real one lacks, and can choose the wrong order."], "values": {"plasma_frequency_eV": 5.74, "rms_fermi_velocity_1e5_m_per_s": 8.73, "resistivity_times_mean_free_path_1e-16_ohm_m2": 13.4, "lowest_plasma_frequency_eV": 5.54, "highest_plasma_frequency_eV": 5.83, "resistivity_times_mean_free_path_along_best_axis_1e-16_ohm_m2": 13.0, "resistivity_times_mean_free_path_along_worst_axis_1e-16_ohm_m2": 14.2, "spin_polarisation_of_current_percent": 60}, "structure": {"cell": {"a": 4.124, "c": 20.251}, "sites": [["Co", "6c", 0, 0, 0.2508], ["Ni", "3a", 0, 0, 0], ["Pt", "3b", 0, 0, 0.5], ["Al", "6c", 0, 0, 0.1212], ["Al", "6c", 0, 0, 0.3721]], "relaxed_in": "r²SCAN", "starting_structure": "a calculated one from the Alexandria database"}, "ground_state": {"method": "r²SCAN", "program": "dft", "energy_above_hull_meV_per_atom": 7, "magnetic_order": "ferromagnetic"}, "notes_on_the_results": {"notes": ["The plasma frequency is 5.83 eV in the ab plane and 5.54 along c, with a root mean square of 5.74.", "The resistivity times λ is 13.0 × 10⁻¹⁶ Ω m² in the ab plane and 14.2 along c, with a harmonic mean of 13.4.", "The mean plasma frequency is 5.13 eV for the majority spin and 2.57 eV for the minority spin, which add in squares. In these sums the two spins have 0.15 and 0.06 states per eV and atom, with root-mean-square velocities of 9.19 and 7.41 × 10⁵ m/s. With one relaxation time, the current's spin polarisation is 60%, in favour of the majority spin."]}, "run_times": {"this_property": ["r²SCAN single point with band energies, 3 runs (8 atoms, 864 k-points, spin-polarised): from 13 s (bands at 98 k-points) to 17 s (bands at 320 k-points) on 16 vCPUs (AMD EPYC), summing to 44 s.", "BoltzTraP2, band interpolation and Boltzmann transport, 2 runs (8 atoms, 9 bands): 16 s (98 irreducible k-points) and 20 s (213 irreducible k-points) on 4 vCPUs (AMD EPYC).", "Together these used 14 vCPU-minutes."]}}